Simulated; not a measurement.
{"formula": "Nb5Mo4Fe", "space_group": "P4/mmm", "property": "magnetic moments under pressure", "method": {"name": "r²SCAN, from cells of slightly less and more volume with the shape and atoms relaxed, at 0 K", "program": "dft", "known_error": "In our tests of r²SCAN on three strongly magnetic metals, the net moment's fall with pressure was within 12% of the measured one in two of them, but three times too small in YFe₂, and in 29 crystals whose d ln m/d ln V was 1 or more, another meta-GGA found no magnetic order in half, and typically differed by a factor of two in the rest."}, "notes": ["The remaining notes are on the crystal's structure and ground state.", "r²SCAN puts the magnetic metals Cr, Fe and Co too low in energy beside many of their compounds, so one that has been made can seem unstable, most of all where that element is among its competing phases.", "r²SCAN can give a metal moments that are too large, or that the real one lacks, and can choose the wrong order."], "structure": {"cell": {"a": 3.208, "c": 15.877}, "sites": [["Nb", "1a", 0, 0, 0], ["Nb", "2g", 0, 0, 0.2036], ["Nb", "2g", 0, 0, 0.4044], ["Mo", "2h", 0.5, 0.5, 0.1014], ["Mo", "2h", 0.5, 0.5, 0.3052], ["Fe", "1d", 0.5, 0.5, 0.5]], "relaxed_in": "r²SCAN", "starting_structure": "a calculated one from the Alexandria database"}, "values": {"log_moment_slope_with_log_volume": 2.99, "hydrostatic_bulk_modulus_GPa": 209}, "ground_state": {"method": "r²SCAN", "program": "dft", "energy_above_hull_meV_per_atom": 33, "magnetic_order": "ferromagnetic"}, "notes_on_the_results": {"notes": ["With 2% less and more volume (steps of 0.02 in ln V), and the shape and atoms relaxed, in the same magnetic order, the pressure changes by +4.36 and −4.00 GPa, which is a bulk modulus of 209 GPa. Each 1% of volume changes a by 0.33% and c by 0.34%.", "The integral of the spin density's size, which is 0.37 μB per atom, changes by −5.94% when squeezed and by +6.02% when stretched, so d ln m/d ln V is 2.99. The net moment changes by +0.008 and −0.012 μB per formula unit."]}, "run_times": {"this_property": ["r²SCAN relaxation in a fixed cell, 5 runs (10 atoms, 512 k-points, spin-polarised): from 14 s (1 step) to 29 s (3 steps) on 16 vCPUs (AMD EPYC), summing to 1.7 min."]}}